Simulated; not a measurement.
{"formula": "C20H12N4S2Se2", "space_group": "P2_1/c", "property": "relaxed structure and formation energy", "method": {"name": "r²SCAN+rVV10", "program": "dft", "known_error": "On molecular and organic crystals with hydrogen in our tests, none with a Hubbard U, it put 14 formation energies 0.1 eV per atom below their measured enthalpies, and made volumes 5% too small, on average. Its competing phases and elements may have used any of our builds. Put on one zero, their energies agreed within 0.13 meV per atom in nine of ten, but about one magnetic run in fifty ended in another state."}, "notes": ["The hull is built from a list of measured and predicted phases of these elements, in the same method. Most of those were relaxed by a learned potential and then loosely by DFT, which in a few left the potential's cell as it was.", "The formation energy leaves out zero-point energy, which matters with so much hydrogen.", "The cohesive energy is relative to free atoms, and not to free molecules.", "An organic compound can lie far above the hull and still keep, since its bonds change only over high barriers.", "The groups are judged by their atoms' distances, and leave out bonds to metals.", "A label such as C1 counts that element's sites, in the structure's order.", "Our list of phases has no other structure of this formula, so none was compared."], "caution": "Some of these results are doubtful; see the notes after them.", "structure": {"cell": {"a": 8.758, "b": 4.547, "c": 23.931, "beta": 111}, "sites": [["C", "4e", 0.0764, 0.1042, 0.0847], ["C", "4e", 0.0811, 0.0441, 0.507], ["C", "4e", 0.0916, 0.6904, 0.4274], ["C", "4e", 0.1021, 0.7238, 0.1665], ["C", "4e", 0.1544, 0.2402, 0.0509], ["C", "4e", 0.1588, 0.8859, 0.1292], ["C", "4e", 0.1699, 0.5954, 0.9742], ["C", "4e", 0.1862, 0.159, 0.7508], ["C", "4e", 0.2197, 0.5315, 0.2056], ["C", "4e", 0.3662, 0.5464, 0.197], ["H", "4e", 0.0218, 0.2441, 0.3347], ["H", "4e", 0.0624, 0.2486, 0.7325], ["H", "4e", 0.196, 0.0339, 0.791], ["H", "4e", 0.2797, 0.1818, 0.0578], ["H", "4e", 0.2712, 0.1567, 0.2643], ["H", "4e", 0.4755, 0.0803, 0.7194], ["N", "4e", 0.1855, 0.5854, 0.3993], ["N", "4e", 0.3253, 0.5372, 0.9844], ["Se", "4e", 0.3832, 0.749, 0.4324], ["S", "4e", 0.3616, 0.707, 0.6425]], "relaxed_in": "r²SCAN+rVV10", "before_relaxation": {"source": "a measured one from the Crystallography Open Database", "space_group": "P2_1/c", "cell": {"a": 8.802, "b": 4.603, "c": 24.171, "beta": 110.75}, "sites": [["C", "4e", 0.0771, 0.1078, 0.0839], ["C", "4e", 0.0797, 0.0431, 0.5069], ["C", "4e", 0.0914, 0.6909, 0.428], ["C", "4e", 0.1016, 0.7323, 0.1652], ["C", "4e", 0.1549, 0.2427, 0.0511], ["C", "4e", 0.1587, 0.89, 0.1284], ["C", "4e", 0.1707, 0.5964, 0.9745], ["C", "4e", 0.1878, 0.1424, 0.7501], ["C", "4e", 0.2213, 0.5431, 0.2046], ["C", "4e", 0.365, 0.5576, 0.1957], ["H", "4e", 0.0066, 0.2468, 0.3354], ["H", "4e", 0.0774, 0.2209, 0.7335], ["H", "4e", 0.1981, 0.0246, 0.785], ["H", "4e", 0.2645, 0.1916, 0.0579], ["H", "4e", 0.266, 0.1972, 0.2615], ["H", "4e", 0.4579, 0.0539, 0.7173], ["N", "4e", 0.1856, 0.5856, 0.4003], ["N", "4e", 0.3244, 0.538, 0.9843], ["Se", "4e", 0.382, 0.7487, 0.4328], ["S", "4e", 0.3602, 0.6999, 0.641]]}}, "values": {"formation_energy_eV_per_atom": 0.104, "energy_above_hull_meV_per_atom": 264, "cohesive_energy_eV_per_atom": 5.22, "band_gap_eV": 1.1, "gap_is_direct": true, "least_direct_gap_eV": 1.1, "density_g_per_cm3": 1.98, "volume_Å3_per_atom": 11.12, "magnetic_order": "none", "covalent_groups_of_non_metals_per_formula_unit": {"C20H12N4S2Se2": 1}, "dimensions_of_bonding": 0, "is_polar": false, "nearest_neighbours_Å": {"C–H": 1.08, "C–N": 1.32, "C–C": 1.37, "C–S": 1.71, "N–Se": 1.79}, "neighbours": {"C1, C2 and C9": "3 C at 1.37 to 1.50 Å", "C3 and C7": "1 N at 1.32 Å and 2 C at 1.43 to 1.46 Å", "C4 and C5": "1 H at 1.08 Å and 2 C at 1.38 to 1.42 Å (C–C–C 114 to 124°)", "C6": "2 C at 1.38 and 1.45 Å (130° apart) and 1 S at 1.74 Å", "C8": "3 H (2 at 1.09 and 1 at 1.10 Å) and 1 C at 1.50 Å", "C10": "1 H at 1.08 Å, 1 C at 1.37 Å and 1 S at 1.71 Å (C–C–S 112°)", "H1, H2, H3, H4, H5 and H6": "1 C at 1.08 to 1.10 Å", "N1 and N2": "1 C at 1.32 Å and 1 Se at 1.79 Å (C–N–Se 107 to 108°)", "Se": "2 N at 1.79 Å (94° apart)", "S": "2 C at 1.71 and 1.74 Å (92° apart)"}, "lowest_mixture_of_other_formulas": [{"formula": "C", "share_of_atoms": 0.483}, {"formula": "(NH4)2S", "space_group": "Fm-3m", "share_of_atoms": 0.183, "formation_energy_eV_per_atom": -0.377, "structure_is_from": "OQMD"}, {"formula": "(NH4)2Se5", "space_group": "P2_1/c", "share_of_atoms": 0.15, "formation_energy_eV_per_atom": -0.278, "structure_is_by_analogy": true}, {"formula": "(NH4)2S5", "space_group": "P2_1/c", "share_of_atoms": 0.1, "formation_energy_eV_per_atom": -0.3, "structure_is_from": "the Materials Project"}, {"formula": "C3H6N6", "space_group": "P2_1/c", "share_of_atoms": 0.083, "formation_energy_eV_per_atom": -0.23}], "energy_above_that_mixture_meV_per_atom": 264}, "measured": ["Measured at 101 K: a = 8.802 Å, b = 4.603 Å, c = 24.171 Å and β = 110.75° (Kawashima et al., Chemistry of Materials, 2015; COD 4003204). The relaxed volume is 2.9% smaller. In the measured cell, the relaxed fractional coordinates put every atom but H within 0.09 Å of its measured place, and every H within 0.20 Å. A measured place of H is often rough, above all where it was found with X-rays, which hardly see H and put it too near the atom that it is bonded to."], "notes_on_the_results": {"notes": ["DFT reaches this structure both by itself and after a learned potential has taken the relaxation's first steps. No distortion of lower symmetry was looked for, except any that an order of spins or orbitals brings, so the crystal may be unstable against one.", "The strongest bonds, judged by their lengths, form separate C₂₀H₁₂N₄Se₂S₂ groups, and the shortest contact between those is H–H at 2.36 Å. Between atoms other than H it is N–N at 2.90 Å.", "The formation energy is relative to graphite, H₂ molecules, N₂ molecules, trigonal Se and orthorhombic S₈.", "No moments survive from a start with parallel spins.", "The band gap is direct, at the zone-boundary point k = (0.5, 0.5, 0). Here k is in the reciprocal axes of the conventional cell.", "In our tests on crystals of molecules, so narrow a gap in r²SCAN+rVV10 was typically 25 to 40% narrower than HSE06's, which may itself be too narrow."]}, "run_times": {"relaxation_and_ground_state": ["The learned potential PET-MAD, first guess at the structure, which DFT may not use (80 atoms): 43 s on 4 vCPUs (AMD EPYC).", "r²SCAN+rVV10 single point, 2 runs (80 atoms, 15 k-points, spin-polarised): 18 to 38 s each on 16 vCPUs (Intel Xeon).", "r²SCAN+rVV10 relaxation, 4 runs (80 atoms): from 18 s (15 k-points, 2 steps) to 35 s (15 k-points, 9 steps) on 16 vCPUs, summing to 1.9 min.", "r²SCAN+rVV10 single point with band energies, 5 runs (80 atoms, 15 k-points): from 16 s (bands at 18 k-points) to 43 s (bands at 40 k-points) on 16 vCPUs, summing to 2.1 min.", "Together these used 83 vCPU-minutes."]}}